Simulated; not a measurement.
{"formula": "Ti5Cu", "space_group": "P-62m", "property": "a calculation that gave no result", "of": {"calculation": "magnetocrystalline anisotropy", "settings": {"functional": "r2SCAN", "self-consistent": false}}, "method": {"name": "magnetocrystalline anisotropy, for the crystal as relaxed in r²SCAN", "program": "dft"}, "notes": ["The remaining notes are on the crystal's structure and ground state.", "r²SCAN can give a metal moments that are too large, or that the real one lacks, and can choose the wrong order."], "caution": "The crystal's structure or ground state is in some doubt; see the notes after the results.", "structure": {"cell": {"a": 4.932, "c": 4.632}, "sites": [["Ti", "2c", "1/3", "2/3", 0], ["Ti", "3g", 0.3162, 0, 0.5], ["Cu", "1a", 0, 0, 0]], "relaxed_in": "r²SCAN", "starting_structure": "a calculated one from the Open Quantum Materials Database"}, "ground_state": {"method": "r²SCAN", "program": "dft", "energy_above_hull_meV_per_atom": 132, "magnetic_order": "ferromagnetic", "kind_of_order_is_decided_in_this_method": false}, "notes_on_the_results": {"notes": ["The anisotropy is not settled, since the spins' response to spin–orbit coupling could not be solved.", "The remaining notes are on the crystal's structure and ground state.", "The magnetic order is undecided, since the lowest states are too close to rank with confidence."]}, "run_times": {"this_calculation": ["r²SCAN single point with force-theorem magnetic anisotropy, stopped by an error (6 atoms, 8×8×8 k-mesh, spin-polarised): 13 s on 16 vCPUs (AMD EPYC)."]}}